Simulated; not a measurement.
{"material": "amorphous SiO₂/largely crystalline HfO₂ with an oxide layer of 50% Ce and 50% Ga", "family": "dipole layers between amorphous silica and largely crystalline hafnia", "design": {"dopant": "Ce", "codopant": "Ga", "share": 50}, "added_cations_1e14_per_cm2": {"Ce": 3.63, "Ga": 3.63}, "method": "Learned potentials made this structure. NEP89 quenched the two films, and PET-MAD relaxed them, and then, with every mass set to 25 u, melted the middle of the stack at 5000 K, held it at 3200 K for 4.5 ps, cooled it to 1400 K in 9 ps and then to 100 K, and relaxed it. r²SCAN at 500 eV (PAW, Γ point, dipole correction) then relaxed it for up to 12 steps, towards 0.12 eV/Å. Atoms tagged 0 stayed where the potentials put them, and those tagged 2 moved as one body. The undoped stacks' and crystalline oxides' values were calculated beforehand in the DFT code, with the same PAW files. A threshold shift is the vacuum step of a blank, which is the same stack with a layer of HfO₂, less this stack's.", "check_against_measurements": "This method missed its check: for six elements, differences between mean shifts were 0.32 V off, where 0.25 was allowed and predicting no change gives 0.44. That supports a large change's direction, and not its size. The other quantities are unchecked. No measured shift was compared for Ce. No measured shift was compared for Ga.", "limits": "There is no silicon channel, gate metal or fixed charge, and the layer was put at the interface by hand. The potentials have no explicit long-range electrostatics. PET-MAD's energies favour large dipoles more than r²SCAN's do, so it probably exaggerates differences between layers. The slab's free faces can set its gap. The melt's height is fixed by an assumed volume for each oxide, which the added thickness mostly repeats.", "note": "This is one small glass. Its step scatters from glass to glass by 0.6 to 1.2 V, depending on the layer, so only the mean of many is a prediction. A state's shares are as the DFT code divides it among the atoms, and another division would give other shares.", "zero_of_the_shifts": "The blank only adds HfO₂ to HfO₂, which should shift nothing, yet its vacuum step lies 0.26 ± 0.05 V from that of the stack with no layer, for an unknown cause. So the zero of these shifts is unsure by about that much, and those from the blank were mostly more negative than the measured ones. This layer's mean shift is negative from the blank and positive from the stack with no layer, so the calculation doesn't show which way it moves a threshold.", "threshold_shift_of_all_cells_V": {"mean": -0.253, "standard_error": 0.059, "cells": 126, "mean_from_the_stack_with_no_layer": 0.024}, "r2SCAN": {"vacuum_step_hafnia_less_silica_eV": -0.54, "slab_gap_eV": 0.954, "highest_filled_state_shares": {"Si": 0.0, "O": 0.94, "Hf": 0.06, "Ga": 0.0, "Ce": 0.0}, "lowest_empty_state_shares": {"Si": 0.0, "O": 0.04, "Hf": 0.0, "Ga": 0.0, "Ce": 0.96}, "threshold_shift_V": -0.968, "largest_force_left_eV_per_angstrom": 0.051, "dopants": {"Ce": {"effective_coordination_number": 5.46, "oxygen_bond_angstrom": 2.247, "share_of_its_oxygens_on_Si": 0.26, "share_of_its_oxygens_on_Hf": 0.68}, "Ga": {"effective_coordination_number": 4.33, "oxygen_bond_angstrom": 1.887, "share_of_its_oxygens_on_Si": 0.25, "share_of_its_oxygens_on_Hf": 0.69}}, "Si_O_Si_bridges": 44, "oxygens_on_one_Si": 8, "O_O_bonds": 0}, "structure_from_the_learned_potentials": {"cell_angstrom": [10.5, 10.5, 29.0], "elements": "Si O O O O O O Si O Si O O Si O Si Si O O O O O O O Si O Si Si Si O Si O O Si O Si O O O Si Si O O O O O O Si Si O O O O O O Si Si O O O O O Si Si O O O O Si O Si O Si O Hf Hf O Hf Hf Hf O O Hf Hf O O Hf Hf O Hf O O O O O O O Hf O Hf Hf O O O Hf O O O O O O Hf O O Hf O O O Hf O O O Hf O O O Hf O Hf O O O O O O O Hf Hf O Hf Hf O O O O Ga Ce Ga O Ga O O O O O Ce Ce O O O O O Ce O O Ga O", "tags": "0001010101010001011001101010100111000001011010011110001100101100101111101222212122212212112121222111122122112211111112222221122111212121122121111111111111111111111111", "positions_angstrom": [[4.192, 7.309, 6.22], [10.113, 2.678, 6.896], [5.676, 0.878, 5.098], [3.199, 4.834, 11.284], [7.445, 2.252, 6.604], [6.093, 5.632, 12.528], [2.158, 2.069, 6.374], [6.238, 9.223, 11.128], [2.629, 6.923, 5.992], [4.798, 2.898, 14.578], [1.363, 6.406, 8.321], [1.947, 7.101, 10.781], [7.486, 5.762, 8.554], [6.693, 7.176, 8.441], [5.198, 10.013, 5.917], [9.796, 1.018, 9.715], [8.448, 8.192, 6.354], [7.676, 5.142, 9.986], [10.163, 7.973, 9.852], [10.499, 6.681, 5.953], [5.989, 3.708, 5.23], [2.255, 2.625, 11.238], [2.006, 8.907, 8.925], [3.377, 1.341, 7.17], [8.996, 5.102, 12.624], [1.363, 6.176, 6.693], [0.056, 4.709, 12.395], [5.959, 2.256, 5.98], [9.416, 10.416, 10.85], [1.162, 3.162, 7.056], [6.44, 9.789, 6.938], [1.19, 5.769, 12.934], [1.217, 7.588, 9.442], [0.406, 0.376, 8.753], [8.837, 1.728, 7.201], [5.156, 6.067, 5.861], [8.263, 9.516, 8.756], [6.666, 4.734, 7.6], [5.213, 7.354, 9.058], [2.438, 6.129, 11.947], [4.788, 8.552, 5.314], [4.895, 2.604, 11.296], [4.912, 6.476, 10.365], [4.737, 2.256, 7.08], [7.341, 2.874, 12.13], [1.644, 3.34, 8.612], [6.424, 5.077, 6.006], [6.072, 1.815, 12.135], [10.449, 2.237, 10.538], [4.468, 6.758, 20.057], [3.975, 2.445, 15.881], [8.926, 6.031, 7.871], [8.643, 1.626, 8.808], [3.774, 10.405, 6.586], [3.586, 3.378, 11.846], [8.946, 8.998, 10.119], [4.245, 7.67, 7.818], [7.83, 5.786, 5.506], [5.407, 8.894, 9.773], [1.404, 4.589, 6.37], [3.657, 6.78, 12.771], [1.864, 10.452, 9.417], [8.938, 6.659, 6.36], [8.978, 0.225, 6.588], [0.499, 4.623, 10.792], [2.813, 1.052, 8.668], [7.738, 8.522, 11.057], [1.162, 3.281, 10.168], [3.672, 3.407, 13.463], [5.105, 6.785, 12.017], [5.587, 8.31, 12.294], [8.029, 9.513, 7.146], [7.965, 9.492, 20.245], [9.616, 1.454, 23.475], [4.369, 9.287, 22.374], [0.87, 7.848, 23.899], [6.117, 1.452, 23.476], [6.127, 5.579, 16.377], [9.616, 6.703, 23.474], [4.415, 1.61, 19.966], [2.618, 8.17, 22.082], [7.866, 9.29, 22.378], [2.618, 6.7, 23.471], [6.065, 1.667, 18.002], [0.864, 5.407, 23.841], [0.868, 4.036, 22.373], [9.579, 5.767, 19.839], [7.862, 5.41, 23.848], [2.637, 0.353, 19.727], [0.898, 9.539, 20.206], [7.868, 2.602, 23.901], [2.637, 7.185, 18.245], [6.118, 2.922, 22.086], [2.115, 9.967, 17.885], [7.869, 7.851, 23.902], [4.367, 7.848, 23.9], [7.866, 4.04, 22.376], [6.472, 9.505, 18.265], [6.101, 5.75, 19.758], [6.047, 0.276, 19.814], [7.831, 6.828, 20.133], [2.618, 2.92, 22.081], [4.365, 2.599, 23.9], [2.746, 0.722, 16.281], [7.863, 0.16, 23.85], [9.606, 0.2, 21.89], [1.04, 7.709, 16.378], [1.815, 0.421, 14.433], [0.87, 2.598, 23.899], [2.613, 0.196, 21.889], [2.737, 5.848, 19.802], [6.045, 4.304, 17.997], [0.912, 1.559, 19.859], [4.41, 3.007, 18.528], [2.823, 1.84, 18.104], [9.716, 9.728, 18.125], [8.271, 2.7, 16.274], [0.868, 9.286, 22.373], [9.616, 8.174, 22.086], [6.113, 0.199, 21.89], [0.864, 0.157, 23.843], [4.367, 4.037, 22.373], [2.614, 5.446, 21.888], [7.766, 1.523, 19.978], [5.979, 3.944, 14.989], [6.118, 6.7, 23.475], [6.112, 5.449, 21.888], [2.388, 6.23, 16.564], [0.792, 6.861, 19.829], [0.826, 4.351, 20.155], [4.368, 0.157, 23.846], [9.471, 1.825, 18.254], [6.118, 8.173, 22.086], [4.425, 4.234, 20.169], [9.605, 5.45, 21.889], [7.793, 2.936, 18.53], [9.634, 0.415, 19.797], [9.617, 2.924, 22.086], [2.618, 1.45, 23.473], [0.837, 8.352, 18.319], [4.367, 5.406, 23.844], [9.292, 4.498, 18.221], [7.739, 4.225, 20.184], [4.313, 9.648, 20.25], [6.074, 0.028, 16.777], [0.786, 1.092, 12.806], [7.747, 8.177, 18.759], [1.756, 0.036, 11.025], [7.422, 4.74, 11.677], [2.873, 4.576, 18.11], [5.632, 1.727, 13.718], [0.842, 1.816, 16.444], [4.292, 6.11, 15.919], [6.304, 0.32, 11.521], [8.391, 3.307, 14.401], [9.56, 0.546, 16.213], [8.116, 5.527, 15.674], [6.579, 6.8, 17.91], [0.184, 3.318, 13.207], [4.436, 10.272, 16.167], [9.394, 7.174, 18.083], [0.87, 3.147, 18.214], [0.711, 5.017, 16.501], [7.648, 10.45, 15.913], [9.554, 5.8, 16.773], [9.424, 1.238, 14.072]]}, "structure_after_r2SCAN": {"cell_angstrom": [10.5, 10.5, 29.0], "elements": "Si O O O O O O Si O Si O O Si O Si Si O O O O O O O Si O Si Si Si O Si O O Si O Si O O O Si Si O O O O O O Si Si O O O O O O Si Si O O O O O Si Si O O O O Si O Si O Si O Hf Hf O Hf Hf Hf O O Hf Hf O O Hf Hf O Hf O O O O O O O Hf O Hf Hf O O O Hf O O O O O O Hf O O Hf O O O Hf O O O Hf O O O Hf O Hf O O O O O O O Hf Hf O Hf Hf O O O O Ga Ce Ga O Ga O O O O O Ce Ce O O O O O Ce O O Ga O", "tags": "0001010101010001011001101010100111000001011010011110001100101100101111101222212122212212112121222111122122112211111112222221122111212121122121111111111111111111111111", "positions_angstrom": [[4.192, 7.309, 6.22], [10.113, 2.678, 6.896], [5.676, 0.878, 5.098], [3.274, 4.783, 11.39], [7.445, 2.252, 6.604], [6.127, 5.65, 12.553], [2.158, 2.069, 6.374], [6.284, 9.182, 11.043], [2.629, 6.923, 5.992], [4.813, 2.366, 14.37], [1.363, 6.406, 8.321], [1.969, 7.044, 10.78], [7.486, 5.762, 8.554], [6.693, 7.176, 8.441], [5.198, 10.013, 5.917], [9.797, 0.986, 9.704], [8.448, 8.192, 6.354], [7.661, 5.136, 9.989], [10.192, 7.947, 9.845], [10.499, 6.681, 5.953], [5.989, 3.708, 5.23], [2.306, 2.564, 11.114], [2.018, 8.874, 8.89], [3.377, 1.341, 7.17], [9.041, 4.976, 12.574], [1.363, 6.176, 6.693], [0.106, 4.635, 12.377], [5.959, 2.256, 5.98], [9.446, 10.364, 10.82], [1.162, 3.162, 7.056], [6.44, 9.789, 6.938], [1.232, 5.697, 12.944], [1.242, 7.566, 9.45], [0.408, 0.358, 8.723], [8.837, 1.728, 7.201], [5.156, 6.067, 5.861], [8.263, 9.516, 8.756], [6.666, 4.734, 7.6], [5.213, 7.354, 9.058], [2.48, 6.096, 11.965], [4.788, 8.552, 5.314], [4.942, 2.593, 11.136], [4.919, 6.471, 10.37], [4.737, 2.256, 7.08], [7.329, 2.796, 12.062], [1.644, 3.34, 8.612], [6.424, 5.077, 6.006], [6.097, 1.708, 11.908], [10.461, 2.195, 10.526], [4.438, 5.933, 19.652], [4.052, 1.811, 15.672], [8.926, 6.031, 7.871], [8.643, 1.626, 8.808], [3.774, 10.405, 6.586], [3.62, 3.269, 11.773], [8.966, 8.961, 10.097], [4.245, 7.67, 7.818], [7.83, 5.786, 5.506], [5.392, 8.879, 9.731], [1.404, 4.589, 6.37], [3.679, 6.81, 12.764], [1.869, 10.42, 9.357], [8.938, 6.659, 6.36], [8.978, 0.225, 6.588], [0.553, 4.589, 10.781], [2.813, 1.052, 8.668], [7.757, 8.429, 11.0], [1.159, 3.235, 10.149], [3.625, 3.01, 13.378], [5.133, 6.8, 12.017], [5.615, 8.336, 12.252], [8.029, 9.513, 7.146], [7.99, 8.646, 19.805], [9.626, 0.559, 23.033], [4.379, 8.392, 21.932], [0.88, 6.953, 23.456], [6.128, 0.557, 23.033], [6.168, 4.929, 16.026], [9.626, 5.808, 23.032], [4.45, 0.774, 19.478], [2.628, 7.276, 21.639], [7.876, 8.395, 21.935], [2.628, 5.805, 23.029], [6.114, 0.908, 17.538], [0.874, 4.513, 23.398], [0.878, 3.142, 21.93], [9.534, 4.959, 19.437], [7.872, 4.515, 23.405], [2.663, -0.493, 19.298], [0.915, 8.658, 19.754], [7.879, 1.707, 23.459], [2.604, 6.366, 17.762], [6.128, 2.028, 21.644], [2.148, 9.099, 17.408], [7.879, 6.957, 23.46], [4.377, 6.954, 23.458], [7.876, 3.145, 21.933], [6.565, 8.776, 17.786], [6.072, 4.916, 19.371], [6.059, -0.533, 19.378], [7.784, 5.98, 19.792], [2.628, 2.025, 21.638], [4.376, 1.704, 23.458], [2.791, -0.077, 15.937], [7.873, -0.734, 23.408], [9.616, -0.694, 21.448], [0.715, 6.536, 16.048], [2.037, -0.241, 14.025], [0.88, 1.704, 23.457], [2.623, -0.699, 21.447], [2.73, 5.021, 19.387], [6.065, 3.564, 17.571], [0.918, 0.683, 19.446], [4.43, 2.186, 18.033], [2.803, 1.021, 17.72], [9.821, 9.003, 17.624], [8.258, 1.957, 15.918], [0.878, 8.392, 21.931], [9.626, 7.28, 21.644], [6.123, -0.695, 21.448], [0.874, -0.737, 23.4], [4.378, 3.143, 21.931], [2.624, 4.551, 21.446], [7.78, 0.696, 19.527], [6.075, 3.33, 14.692], [6.128, 5.806, 23.032], [6.122, 4.554, 21.446], [2.404, 5.235, 16.193], [0.805, 6.002, 19.416], [0.854, 3.496, 19.714], [4.378, -0.737, 23.403], [9.486, 1.052, 17.841], [6.129, 7.278, 21.644], [4.417, 3.389, 19.707], [9.615, 4.555, 21.447], [7.809, 2.17, 18.101], [9.645, -0.397, 19.355], [9.627, 2.03, 21.644], [2.628, 0.556, 23.03], [0.82, 7.514, 17.96], [4.377, 4.512, 23.402], [9.331, 3.774, 17.789], [7.766, 3.395, 19.755], [4.336, 8.808, 19.788], [6.152, -0.698, 16.312], [1.023, 0.964, 12.762], [7.707, 7.357, 18.413], [1.813, -0.027, 10.958], [7.427, 4.71, 11.688], [2.875, 3.777, 17.659], [5.517, 1.266, 13.367], [0.854, 0.976, 15.972], [4.291, 5.282, 15.541], [6.451, 0.297, 11.198], [8.588, 2.908, 14.181], [9.491, -0.131, 15.812], [8.219, 4.874, 15.392], [6.509, 6.095, 17.582], [0.275, 3.219, 13.141], [4.506, 9.569, 15.725], [9.34, 6.46, 17.824], [0.855, 2.346, 17.808], [0.74, 3.986, 16.05], [7.638, 9.706, 15.304], [9.788, 5.221, 16.367], [9.574, 0.925, 13.711]]}, "run_times": ["melt and quench of 2 cells with the learned potential PET-MAD, 64 runs (166 atoms): 2,570 to 5,156 s each on 4 vCPUs (AMD EPYC, Intel Xeon).", "r²SCAN relaxation, 128 runs (166 atoms): 388 to 4,850 s each on 16 vCPUs (AMD EPYC, Intel Xeon).", "HSE06 single point, 4 runs (166 atoms): 879 to 1,239 s each on 16 vCPUs (AMD EPYC, Intel Xeon)."]}